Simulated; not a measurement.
{"material": "amorphous Al₂Mg₂O₅ on monolayer MoSe₂", "family": "amorphous insulators on monolayer channels", "design": {"channel": "MoSe2", "host": "Mg", "guest": "Al", "share": 0.5, "nitrogen": 0}, "what": "one periodic stack of amorphous Al₂Mg₂O₅ and monolayer MoSe₂, with two interfaces", "formula": "Al34Mg34Mo12H8O89Se24", "method": "A stack is periodic, with one perfect trigonal prismatic sheet of 12 formula units between the two faces of a film of the insulator. The film was melted and quenched alone by the learned potential PET-MAD, with every mass set to 25 u, and four hydrogens on each face, which extra anions balance (two H₂O in an oxide). Restraints kept it within 21 Å, the anions apart, and each hydrogen on an anion near its face. That potential, with D3's dispersion, laid the sheet on the film and set the stack's height. Then r²SCAN+rVV10 relaxed its atoms for up to about eight steps at Γ, and r²SCAN at one other k-point lined up the sheet and the film's middle by the potentials at their atoms. The insulator's edges are medians over 6 cells of the glass alone, which PET-MAD quenched and r²SCAN relaxed. They are from PBE0 with 1/ε∞ of exact exchange, in one snapshot of PET-MAD's zero-point and 300 K vibrations. The sheet is cut from the 2H crystal, as r²SCAN+rVV10 relaxes that. Its edges are the free sheet's in HSE06, each moved as spin–orbit coupling moves r²SCAN's. The code is our DFT code, but for the crystal, the spin–orbit shifts and the glass's ε∞, which are VASP's.", "check_against_measurements": {"summary": "This method failed its check, against 20 barriers for holes by photoemission on MoS₂ and WS₂ of one or more layers. A change of insulator was 1.31 eV off (root mean square), where 0.5 was allowed and predicting no change gives 1.28. The values were 1.0 eV off, and the worst, one each of TiO₂ and ZnO, 2.5 eV. Three changes of channel on silica were 0.95 eV off, against 0.57. Six conduction edges by internal photoemission were from 0.4 eV too low to 1.4 eV too high. These figures are from before hydrogen was tethered to the anions in the melt. The channel's gap, which the barrier for electrons subtracts, is unchecked, as are the density, the permittivity and the bonds.", "properties": {}}, "caveats": ["The barriers rest on the dipoles of the film's faces, which the potential and the assumed amount of hydrogen set, and the standard errors leave that out. The potential feels no long-range field, and nothing keeps a film unpolarised. So a stack's barriers are for the film's middle, between faces whose own can differ by 2 eV. An insulator that is grown on a sheet may meet it quite differently, and its screening of the sheet's gap isn't included.", "A stack has a gap if r²SCAN gives it over 0.3 eV at its one k-point. The others are averaged in, and the mean is unsound if they are the majority.", "By our own rule, a cell is partly crystallised if its cations' strongest Bragg peak is over half a perfect crystal's. Glassy ones have 0.15 to 0.4 of it, and some lie between.", "The hybrid's gaps of these glasses can miss those of real films by about 2 eV either way. Silica's is 9.9 eV against a measured 8.9 (Afanas'ev and Stesmans, 2000).", "The quick quench leaves defects in some films, such as molecules of water, or silicon with under four anions."], "this_stack": {"electron_barrier_ev": 2.702, "hole_barrier_ev": 2.093, "r2scan_gap_at_one_k_point_ev": 1.549}, "mean_of_all_stacks": {"electron_barrier_ev": 2.383, "hole_barrier_ev": 2.412, "percent_with_a_gap": 100.0}, "partly_crystallised": false, "strongest_bragg_peak_of_the_cations": 0.197, "closest_pair_across_without_hydrogen": {"atoms": "Se–O", "angstrom": 3.0}, "hydrogens_on_no_anion": 0, "oxygens_with_two_or_more_hydrogens": 0, "quench_ps": 14.7, "structure_from_learned_potential": {"lattice_angstrom": [[11.46, 0.0, 0.0], [-5.73, 9.924, 0.0], [0.0, 0.0, 26.295]], "sites_fractional": [["Mo", 0.143, 0.6617, 0.0606], ["Se", 0.807, 0.3277, 0.9979], ["Se", 0.808, 0.3284, 0.1237], ["Mo", 0.3083, 0.9951, 0.0613], ["Se", 0.9756, 0.6615, 0.9983], ["Se", 0.9743, 0.6619, 0.1227], ["Mo", 0.1402, 0.1619, 0.0606], ["Se", 0.8074, 0.8277, 0.9975], ["Se", 0.8077, 0.8273, 0.1227], ["Mo", 0.3074, 0.4951, 0.06], ["Se", 0.9742, 0.1619, 0.9974], ["Se", 0.9742, 0.1623, 0.1235], ["Mo", 0.4743, 0.828, 0.0606], ["Se", 0.1411, 0.4952, 0.9969], ["Se", 0.1416, 0.4948, 0.1234], ["Mo", 0.4722, 0.326, 0.0615], ["Se", 0.1421, 0.9966, 0.9986], ["Se", 0.1408, 0.9954, 0.1238], ["Mo", 0.6395, 0.6608, 0.0607], ["Se", 0.3078, 0.3279, 0.9975], ["Se", 0.3051, 0.3278, 0.1228], ["Mo", 0.8081, 0.9954, 0.0605], ["Se", 0.4749, 0.6623, 0.9971], ["Se", 0.4735, 0.6609, 0.1236], ["Mo", 0.6407, 0.1616, 0.061], ["Se", 0.3084, 0.8288, 0.9978], ["Se", 0.308, 0.8279, 0.1238], ["Mo", 0.8063, 0.4933, 0.0608], ["Se", 0.4741, 0.1611, 0.9981], ["Se", 0.4739, 0.1611, 0.1246], ["Mo", 0.9754, 0.8296, 0.0604], ["Se", 0.6372, 0.4923, 0.9992], ["Se", 0.6397, 0.4943, 0.1239], ["Mo", 0.9749, 0.329, 0.0605], ["Se", 0.6413, 0.9951, 0.9978], ["Se", 0.6409, 0.9945, 0.1235], ["Al", 0.351, 0.967, 0.5345], ["O", 0.8644, 0.7155, 0.8222], ["O", 0.3034, 0.3668, 0.7601], ["Al", 0.1486, 0.3895, 0.7445], ["Mg", 0.4528, 0.5898, 0.3223], ["O", 0.96, 0.6104, 0.745], ["O", 0.675, 0.0348, 0.5548], ["O", 0.1729, 0.7456, 0.4228], ["Mg", 0.8182, 0.8155, 0.4768], ["Al", 0.4602, 0.482, 0.7285], ["O", 0.5389, 0.8956, 0.7376], ["O", 0.6441, 0.7595, 0.6677], ["O", 0.928, 0.101, 0.5339], ["O", 0.6862, 0.4071, 0.3022], ["O", 0.8708, 0.4917, 0.6517], ["Al", 0.31, 0.9587, 0.7658], ["Al", 0.0561, 0.8838, 0.5655], ["Mg", 0.4917, 0.3396, 0.2873], ["Mg", 0.7408, 0.2438, 0.5416], ["Al", 0.6114, 0.7946, 0.7287], ["Mg", 0.556, 0.6304, 0.52], ["O", 0.4762, 0.3573, 0.5195], ["O", 0.8026, 0.9869, 0.6272], ["O", 0.7453, 0.4295, 0.8112], ["Mg", 0.8115, 0.8243, 0.2872], ["O", 0.3124, 0.3794, 0.4229], ["O", 0.8919, 0.3842, 0.3662], ["Mg", 0.1151, 0.0231, 0.8481], ["Mg", 0.2176, 0.633, 0.8255], ["O", 0.3698, 0.1659, 0.3182], ["Al", 0.7351, 0.3256, 0.6481], ["O", 0.7777, 0.893, 0.7499], ["O", 0.1779, 0.1824, 0.4885], ["O", 0.9554, 0.9537, 0.4371], ["O", 0.1389, 0.6786, 0.3288], ["O", 0.1539, 0.1062, 0.3691], ["O", 0.0481, 0.217, 0.7683], ["O", 0.2852, 0.1302, 0.6826], ["Al", 0.1372, 0.0364, 0.6484], ["O", 0.8965, 0.7003, 0.2912], ["Al", 0.9209, 0.4952, 0.796], ["Al", 0.9791, 0.0486, 0.3825], ["O", 0.9358, 0.5516, 0.4605], ["O", 0.4999, 0.6427, 0.7585], ["Al", 0.4924, 0.2474, 0.475], ["O", 0.2055, 0.566, 0.7514], ["O", 0.1157, 0.46, 0.4262], ["Mg", 0.4334, 0.1148, 0.646], ["O", 0.1402, 0.1825, 0.2717], ["Al", 0.2171, 0.8271, 0.6439], ["O", 0.1125, 0.5538, 0.529], ["O", 0.5548, 0.5304, 0.84], ["O", 0.3868, 0.3589, 0.2338], ["Al", 0.7761, 0.943, 0.8142], ["O", 0.8837, 0.8476, 0.5522], ["O", 0.6519, 0.3433, 0.4459], ["Mg", 0.3373, 0.395, 0.8369], ["Al", 0.0266, 0.3481, 0.3733], ["Mg", 0.8798, 0.1262, 0.4664], ["O", 0.9635, 0.189, 0.3994], ["Mg", 0.3391, 0.751, 0.7341], ["O", 0.3201, 0.5393, 0.2666], ["O", 0.8348, 0.962, 0.2362], ["Al", 0.1957, 0.0802, 0.3021], ["Mg", 0.1644, 0.554, 0.2807], ["Mg", 0.1732, 0.1509, 0.7395], ["O", 0.3309, 0.9551, 0.6009], ["O", 0.7227, 0.6212, 0.4843], ["O", 0.646, 0.6476, 0.3126], ["O", 0.4149, 0.4963, 0.6669], ["Al", 0.8424, 0.8985, 0.6834], ["O", 0.4292, 0.6297, 0.584], ["O", 0.8071, 0.2385, 0.6161], ["O", 0.3786, 0.572, 0.4849], ["Mg", 0.6039, 0.3104, 0.7629], ["Mg", 0.1603, 0.0323, 0.4533], ["Mg", 0.9425, 0.1282, 0.2773], ["O", 0.6758, 0.2599, 0.7088], ["O", 0.1946, 0.3407, 0.5663], ["Mg", 0.8109, 0.638, 0.553], ["Mg", 0.0053, 0.5648, 0.5911], ["Al", 0.0676, 0.7493, 0.2834], ["O", 0.6292, 0.5677, 0.5879], ["Al", 0.7675, 0.5185, 0.4488], ["Al", 0.7965, 0.9488, 0.5582], ["O", 0.3284, 0.8334, 0.8037], ["O", 0.7959, 0.1224, 0.7112], ["Mg", 0.0433, 0.532, 0.6979], ["O", 0.9503, 0.3736, 0.7665], ["O", 0.6097, 0.8278, 0.8363], ["O", 0.6878, 0.044, 0.4404], ["O", 0.0031, 0.7091, 0.554], ["O", 0.7893, 0.5693, 0.9014], ["Mg", 0.9478, 0.1899, 0.6608], ["Al", 0.0089, 0.4539, 0.4794], ["O", 0.8206, 0.2324, 0.2743], ["O", 0.3747, 0.3879, 0.3309], ["Al", 0.101, 0.1745, 0.5452], ["Al", 0.2819, 0.7551, 0.3752], ["Al", 0.5381, 0.6221, 0.628], ["Al", 0.8835, 0.1986, 0.7683], ["Al", 0.7212, 0.5574, 0.8388], ["Al", 0.2545, 0.3631, 0.2793], ["O", 0.0354, 0.5798, 0.8455], ["O", 0.354, 0.6435, 0.376], ["O", 0.6027, 0.465, 0.73], ["O", 0.1018, 0.3686, 0.3137], ["Al", 0.5942, 0.3993, 0.5702], ["Al", 0.2984, 0.5233, 0.4254], ["Al", 0.5072, 0.6537, 0.8278], ["O", 0.0893, 0.6455, 0.2367], ["O", 0.5762, 0.2891, 0.6194], ["O", 0.8704, 0.2911, 0.4838], ["Mg", 0.5338, 0.949, 0.8107], ["O", 0.0893, 0.8678, 0.6338], ["O", 0.4231, 0.9122, 0.3645], ["O", 0.492, 0.1186, 0.5116], ["O", 0.0139, 0.0525, 0.6838], ["Mg", 0.5701, 0.93, 0.4969], ["O", 0.1617, 0.6538, 0.6399], ["Al", 0.7579, 0.3059, 0.3207], ["Mg", 0.9809, 0.7902, 0.7591], ["O", 0.1841, 0.9284, 0.5112], ["Mg", 0.999, 0.605, 0.3889], ["O", 0.8766, 0.7702, 0.6974], ["O", 0.1021, 0.3727, 0.6779], ["Mg", 0.4396, 0.0894, 0.3656], ["O", 0.1207, 0.063, 0.5845], ["O", 0.9158, 0.9499, 0.8446], ["O", 0.4913, 0.0886, 0.7694], ["O", 0.7553, 0.4321, 0.5495], ["Mg", 0.6154, 0.9906, 0.3736], ["Al", 0.3168, 0.2629, 0.3814], ["O", 0.2798, 0.8727, 0.7066], ["O", 0.3788, 0.1737, 0.4222], ["O", 0.2452, 0.2139, 0.8661], ["O", 0.6388, 0.1698, 0.3573], ["Mg", 0.9783, 0.6928, 0.8787], ["Al", 0.7525, 0.5794, 0.3245], ["O", 0.8117, 0.5863, 0.3861], ["Mg", 0.1163, 0.7266, 0.4931], ["O", 0.1689, 0.9852, 0.7792], ["O", 0.3401, 0.5678, 0.848], ["O", 0.871, 0.9817, 0.3316], ["Mg", 0.3131, 0.6514, 0.5364], ["O", 0.1138, 0.8798, 0.8885], ["O", 0.5578, 0.0367, 0.6554], ["O", 0.7586, 0.0873, 0.812], ["Mg", 0.2542, 0.4533, 0.6256], ["Mg", 0.7413, 0.2425, 0.4242], ["O", 0.6726, 0.831, 0.5119], ["Mg", 0.3116, 0.3682, 0.5013], ["Al", 0.693, 0.0592, 0.6196], ["O", 0.146, 0.9207, 0.2831], ["Al", 0.6183, 0.0815, 0.718], ["Mg", 0.7989, 0.578, 0.7012], ["O", 0.3731, 0.8344, 0.513], ["H", 0.8308, 0.9513, 0.2], ["H", 0.4219, 0.4379, 0.2128], ["H", 0.7675, 0.1976, 0.2438], ["H", 0.0595, 0.6363, 0.202], ["H", 0.7633, 0.4878, 0.92], ["H", 0.8897, 0.8497, 0.8408], ["H", 0.1852, 0.9015, 0.9123], ["H", 0.2552, 0.2207, 0.9026]]}, "structure_after_r2scan": {"lattice_angstrom": [[11.46, 0.0, 0.0], [-5.73, 9.924, 0.0], [0.0, 0.0, 26.295]], "sites_fractional": [["Mo", 0.1105, 0.6692, 0.0618], ["Se", 0.7751, 0.3358, 0.9978], ["Se", 0.7754, 0.336, 0.1241], ["Mo", 0.2751, 0.0028, 0.0615], ["Se", 0.9454, 0.6705, 0.999], ["Se", 0.9421, 0.6699, 0.1242], ["Mo", 0.1084, 0.1694, 0.0611], ["Se", 0.7759, 0.8353, 0.997], ["Se", 0.7746, 0.8342, 0.1224], ["Mo", 0.2759, 0.5028, 0.0606], ["Se", 0.9426, 0.1696, 0.9973], ["Se", 0.9414, 0.1692, 0.1241], ["Mo", 0.443, 0.8359, 0.061], ["Se", 0.1093, 0.5031, 0.9976], ["Se", 0.1094, 0.5007, 0.1242], ["Mo", 0.4414, 0.3354, 0.0616], ["Se", 0.1099, 0.0046, 0.998], ["Se", 0.1086, 0.0033, 0.1249], ["Mo", 0.6078, 0.668, 0.0603], ["Se", 0.2757, 0.3358, 0.9978], ["Se", 0.2742, 0.3358, 0.1242], ["Mo", 0.7755, 0.0027, 0.0603], ["Se", 0.4421, 0.6694, 0.9972], ["Se", 0.4424, 0.6687, 0.1242], ["Mo", 0.6084, 0.1689, 0.061], ["Se", 0.276, 0.8361, 0.9984], ["Se", 0.277, 0.8366, 0.1248], ["Mo", 0.7751, 0.5027, 0.0609], ["Se", 0.4412, 0.1689, 0.9981], ["Se", 0.4421, 0.1692, 0.1248], ["Mo", 0.9439, 0.8374, 0.0608], ["Se", 0.6068, 0.5006, 0.998], ["Se", 0.6085, 0.5026, 0.1243], ["Mo", 0.9422, 0.3359, 0.0607], ["Se", 0.6086, 0.0026, 0.9975], ["Se", 0.6098, 0.0027, 0.1241], ["Al", 0.3593, 0.9669, 0.5352], ["O", 0.8663, 0.7107, 0.8231], ["O", 0.3118, 0.3654, 0.7602], ["Al", 0.1594, 0.3877, 0.7443], ["Mg", 0.4588, 0.587, 0.3233], ["O", 0.9654, 0.6077, 0.7466], ["O", 0.6867, 0.0392, 0.553], ["O", 0.1796, 0.7499, 0.4229], ["Mg", 0.8313, 0.8164, 0.4763], ["Al", 0.4686, 0.4804, 0.7289], ["O", 0.5461, 0.8945, 0.7382], ["O", 0.6511, 0.7589, 0.6682], ["O", 0.94, 0.0968, 0.5304], ["O", 0.6926, 0.4044, 0.3013], ["O", 0.8779, 0.4893, 0.6527], ["Al", 0.3163, 0.9563, 0.7666], ["Al", 0.0641, 0.8812, 0.5667], ["Mg", 0.4974, 0.334, 0.2844], ["Mg", 0.7494, 0.2457, 0.5416], ["Al", 0.618, 0.7931, 0.7293], ["Mg", 0.566, 0.6319, 0.5197], ["O", 0.4863, 0.3613, 0.5182], ["O", 0.8113, 0.9863, 0.6263], ["O", 0.7498, 0.4246, 0.8128], ["Mg", 0.8201, 0.8226, 0.2886], ["O", 0.3124, 0.3841, 0.4228], ["O", 0.8986, 0.3798, 0.366], ["Mg", 0.1195, 0.0194, 0.8489], ["Mg", 0.2216, 0.6295, 0.8256], ["O", 0.3802, 0.1523, 0.3057], ["Al", 0.7414, 0.3237, 0.6483], ["O", 0.7839, 0.8903, 0.7509], ["O", 0.1967, 0.1798, 0.488], ["O", 0.9731, 0.9447, 0.4344], ["O", 0.1452, 0.6805, 0.3286], ["O", 0.1671, 0.11, 0.365], ["O", 0.0573, 0.2174, 0.7699], ["O", 0.2914, 0.1286, 0.6833], ["Al", 0.1435, 0.0345, 0.649], ["O", 0.8988, 0.6939, 0.2902], ["Al", 0.9251, 0.4913, 0.7971], ["Al", 0.993, 0.0471, 0.3823], ["O", 0.9432, 0.5535, 0.4608], ["O", 0.5061, 0.6405, 0.7588], ["Al", 0.4985, 0.2488, 0.4736], ["O", 0.2112, 0.5628, 0.7517], ["O", 0.1205, 0.4631, 0.4262], ["Mg", 0.441, 0.1138, 0.6469], ["O", 0.1481, 0.1833, 0.2679], ["Al", 0.2249, 0.826, 0.6447], ["O", 0.1204, 0.553, 0.5291], ["O", 0.5569, 0.5257, 0.8408], ["O", 0.3975, 0.3672, 0.2314], ["Al", 0.7814, 0.94, 0.8152], ["O", 0.8928, 0.8455, 0.5524], ["O", 0.6597, 0.344, 0.4458], ["Mg", 0.3416, 0.3912, 0.8373], ["Al", 0.0342, 0.3454, 0.3743], ["Mg", 0.8824, 0.1276, 0.4663], ["O", 0.9778, 0.1873, 0.4011], ["Mg", 0.3453, 0.7484, 0.734], ["O", 0.3268, 0.538, 0.267], ["O", 0.8372, 0.9579, 0.237], ["Al", 0.2056, 0.0803, 0.2974], ["Mg", 0.1709, 0.5524, 0.2825], ["Mg", 0.1788, 0.1477, 0.74], ["O", 0.3388, 0.9535, 0.6016], ["O", 0.7318, 0.6218, 0.4841], ["O", 0.6514, 0.6461, 0.3135], ["O", 0.4241, 0.4937, 0.6671], ["Al", 0.8489, 0.8956, 0.6838], ["O", 0.436, 0.6272, 0.5847], ["O", 0.8146, 0.2375, 0.6164], ["O", 0.3883, 0.5769, 0.4849], ["Mg", 0.6097, 0.3058, 0.7637], ["Mg", 0.1708, 0.0245, 0.4538], ["Mg", 0.9499, 0.1254, 0.2769], ["O", 0.6801, 0.2563, 0.7087], ["O", 0.2031, 0.3384, 0.5647], ["Mg", 0.8196, 0.6361, 0.5531], ["Mg", 0.0138, 0.5631, 0.5923], ["Al", 0.0703, 0.7466, 0.2827], ["O", 0.6371, 0.5668, 0.5881], ["Al", 0.7746, 0.5187, 0.4484], ["Al", 0.8088, 0.9486, 0.5575], ["O", 0.3335, 0.8305, 0.8046], ["O", 0.8047, 0.121, 0.7124], ["Mg", 0.0489, 0.5292, 0.6994], ["O", 0.9543, 0.3712, 0.7673], ["O", 0.6146, 0.8241, 0.8369], ["O", 0.6936, 0.0439, 0.4392], ["O", 0.0115, 0.7068, 0.5552], ["O", 0.7876, 0.5613, 0.9025], ["Mg", 0.9539, 0.1871, 0.6613], ["Al", 0.0145, 0.4546, 0.4798], ["O", 0.8298, 0.2313, 0.2735], ["O", 0.3806, 0.3794, 0.3302], ["Al", 0.1128, 0.1715, 0.5435], ["Al", 0.2878, 0.7588, 0.375], ["Al", 0.5464, 0.621, 0.6283], ["Al", 0.8914, 0.1973, 0.7694], ["Al", 0.7228, 0.5523, 0.8388], ["Al", 0.261, 0.3612, 0.279], ["O", 0.0392, 0.5772, 0.847], ["O", 0.3592, 0.646, 0.3758], ["O", 0.6111, 0.4638, 0.7318], ["O", 0.1113, 0.3675, 0.3149], ["Al", 0.6015, 0.3985, 0.5698], ["Al", 0.3031, 0.5297, 0.4265], ["Al", 0.5107, 0.6501, 0.828], ["O", 0.0921, 0.64, 0.2372], ["O", 0.5827, 0.2876, 0.6191], ["O", 0.8764, 0.292, 0.4832], ["Mg", 0.5401, 0.9479, 0.8114], ["O", 0.0972, 0.8665, 0.6348], ["O", 0.4279, 0.9146, 0.3632], ["O", 0.4943, 0.1189, 0.5104], ["O", 0.0197, 0.0493, 0.6848], ["Mg", 0.5788, 0.9295, 0.4966], ["O", 0.1693, 0.6523, 0.6413], ["Al", 0.766, 0.3048, 0.3198], ["Mg", 0.9856, 0.7873, 0.7598], ["O", 0.1915, 0.925, 0.5127], ["Mg", 0.0065, 0.607, 0.3893], ["O", 0.8829, 0.7674, 0.6978], ["O", 0.1117, 0.3684, 0.6781], ["Mg", 0.4466, 0.0933, 0.3606], ["O", 0.1271, 0.061, 0.5851], ["O", 0.9207, 0.9464, 0.8463], ["O", 0.4968, 0.0862, 0.7705], ["O", 0.7628, 0.4311, 0.5499], ["Mg", 0.6188, 0.9904, 0.3729], ["Al", 0.3172, 0.2664, 0.3837], ["O", 0.287, 0.8717, 0.7075], ["O", 0.3912, 0.1815, 0.4182], ["O", 0.2553, 0.2091, 0.8665], ["O", 0.6459, 0.1694, 0.3559], ["Mg", 0.9783, 0.6888, 0.8788], ["Al", 0.7563, 0.5753, 0.3242], ["O", 0.8178, 0.5831, 0.3854], ["Mg", 0.1242, 0.7259, 0.4937], ["O", 0.1742, 0.9811, 0.7805], ["O", 0.3436, 0.564, 0.8484], ["O", 0.8833, 0.9829, 0.3318], ["Mg", 0.3215, 0.6524, 0.5376], ["O", 0.1165, 0.876, 0.8913], ["O", 0.5667, 0.0345, 0.655], ["O", 0.7667, 0.0855, 0.8132], ["Mg", 0.263, 0.4486, 0.625], ["Mg", 0.7459, 0.2428, 0.4231], ["O", 0.6839, 0.8327, 0.5112], ["Mg", 0.32, 0.3705, 0.5008], ["Al", 0.7006, 0.0577, 0.6182], ["O", 0.1401, 0.9166, 0.2794], ["Al", 0.6272, 0.0792, 0.7177], ["Mg", 0.8056, 0.5754, 0.7017], ["O", 0.3826, 0.8349, 0.5136], ["H", 0.8231, 0.9444, 0.2012], ["H", 0.4354, 0.4569, 0.2178], ["H", 0.7714, 0.1908, 0.2446], ["H", 0.0539, 0.6225, 0.2037], ["H", 0.7667, 0.4763, 0.9173], ["H", 0.8934, 0.8464, 0.8421], ["H", 0.2022, 0.8871, 0.9012], ["H", 0.2789, 0.2123, 0.9019]]}, "definitions": "The barrier for holes is the channel's valence edge less the insulator's, and that for electrons is the insulator's conduction edge less the channel's. By our own rule, the glass's valence edge passes over one filled level for every 20 anions, which in oxides usually puts it 0.2 to 0.7 eV under the highest, and with nitrogen can put it further. Its conduction edge passes over up to as many empty levels that are spread over fewer than ten atoms.", "run_times": ["r²SCAN and HSE06 on the channel in our DFT code, 2 runs (3 to 12 atoms): 10 to 58 s each on 16 vCPUs (AMD EPYC).", "melt, quench and vibrations of the glass with PET-MAD, 6 runs (126 atoms): 1,269 to 2,663 s each on 4 vCPUs (AMD EPYC, Intel Xeon).", "r²SCAN relaxation of the glass in our DFT code, 6 runs (126 atoms): 90 to 244 s each on 16 vCPUs (AMD EPYC, Intel Xeon).", "levels of the glass in our DFT code, once with HSE06 and twice with dielectric-dependent PBE0, 6 runs (126 atoms): 185 to 324 s each on 16 vCPUs (AMD EPYC).", "melt and quench of the film with PET-MAD, 16 runs (165 atoms): 1,434 to 2,857 s each on 4 vCPUs (AMD EPYC, Intel Xeon).", "relaxation of the sheet on the film with PET-MAD and D3, 16 runs (201 atoms): 438 to 733 s each on 4 vCPUs (AMD EPYC, Intel Xeon).", "r²SCAN+rVV10 relaxation of the stack in our DFT code, 16 runs (201 atoms): 74 to 218 s each on 16 vCPUs (AMD EPYC, Intel Xeon)."]}